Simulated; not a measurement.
{"formula": "CoInCrS3", "space_group": "P2_1/m", "property": "lattice thermal conductivity", "of": {"temperature_K": 300}, "method": {"name": "the phonons' Boltzmann equation with three-phonon, four-phonon and isotope scattering but none by electrons or spins, and wave-like tunnelling between branches, on forces from r²SCAN", "program": "The DFT code, phono3py 4.13 and FourPhonon 1.3, with our own scripts for the force constants", "known_error": "In our tests near 300 K, some in PBEsol, crystals that were too anharmonic for this method or had imaginary modes came out at 0.3 to 4 times the measured value."}, "notes": ["The crystal is taken as perfectly ordered, and any mixing of its elements on one kind of site, as in a solid solution, would usually lower the conductivity, and greatly if their masses differ widely.", "The forces are those of the antiferromagnetic state that was calculated, at 0 K. Heat that the spins carry is left out, and so is their scattering of phonons. That scattering would lower the lattice's part, above all where the spins are disordered. In r²SCAN the crystal has no gap, or one of under 0.1 eV. Heat that electrons carry, which is most of a good metal's, is left out, and so is their scattering of phonons. In our test, InAs, InSb and black phosphorus, whose calculated gaps are under 0.1 eV, came within 13% of their measured conductivities. Cu, TiC and θ-TaN came within 15% of the lattice's part in published calculations that have that scattering, but W was 4 times as high. Al was about 2 to 3.5 times as high as published even without it. TiN, HfN, TaC and NbC, which were checked for their high values, were 4 to 9 times as high as published lattice parts.", "The supercells' electrons are smeared by 0.2 eV, which weakens any anomaly that comes from the Fermi surface.", "Wavevectors q are in the reciprocal axes of the conventional cell.", "The remaining notes are on the crystal's structure and ground state.", "Without a U, r²SCAN can turn an insulating sulfide or selenide with moments into a metal, as r²SCAN did GaV₄S₈ in our tests, though most such metals had no gap in HSE06 either.", "r²SCAN can give a metal moments that are too large, or that the real one lacks, and can choose the wrong order.", "r²SCAN puts the magnetic metals Cr, Fe and Co too low in energy beside many of their compounds, so this crystal's energy above the hull may be too high."], "caution": "Some of these results are doubtful; see the notes after them.", "values": {"conductivity_W_per_m_K": null}, "structure": {"cell": {"a": 7.64, "b": 3.528, "c": 9.478, "beta": 111.65}, "sites": [["Co", "2e", 0.0284, 0.25, 0.1025], ["In", "2e", 0.4868, 0.25, 0.7761], ["Cr", "2e", 0.9687, 0.25, 0.6564], ["S", "2e", 0.1673, 0.25, 0.9261], ["S", "2e", 0.2443, 0.25, 0.3342], ["S", "2e", 0.8369, 0.25, 0.3851]], "relaxed_in": "r²SCAN", "starting_structure": "a calculated one from the Alexandria database"}, "ground_state": {"method": "r²SCAN", "program": "dft", "energy_above_hull_meV_per_atom": 153, "magnetic_order": "antiferromagnetic"}, "notes_on_the_results": {"notes": ["The conductivity isn't settled, since at 300 K the calculated widths of its phonons are on average 8.9% of their frequencies, and we trust this perturbation theory only up to 8%. Without four-phonon scattering, whose calculated rates are unsure once they are so high, the mean width would be 4.0%. The fitted force constants give no imaginary phonon.", "The solution itself came to 0.85 W/(m K), as a mean over directions. That and the figures below may be far off, and count as no values. In our tests, crystals that were too anharmonic mostly came out at 0.4 to 0.9 times their measured conductivities, but CuI at 4 times. The force constants were fitted to the forces in 58 randomly displaced supercells, without the long-range forces of Born charges, which need a gap.", "By direction, the solution came to 0.20 W/(m K) along a, 1.77 along b and 0.65 along c, and its principal values are 0.12, 0.65 and 1.77. The lowest lies along the normal to b and c.", "The heat capacity is 1.91 MJ/(m³ K). In displacements as large as classical thermal motion's, the cubic forces are 21% of the harmonic ones. The strongest bonds set that figure, which says little of a loosely held atom. Over all the modes, most of which carry little heat, the phonons' widths are on average 8.9% of their frequencies, and would be 4.0% without four-phonon scattering. Four-phonon collisions make 31% of the scattering of those that carry the heat.", "Half of the heat is carried by phonons below 121 cm⁻¹, and nine tenths below 227, in a spectrum that reaches 370. Half is carried by free paths of over 2.3 nm, in modes that hold 6.8% of the heat capacity. Half is carried by phonons that are faster than 1.7 km/s, and half by those that live longer than 1.4 ps. These medians follow whichever modes still carry the heat, so more scattering can raise them. Those figures are of the mean over directions. In the worst one, half of the heat is carried by modes that hold 0.14% of the heat capacity, and the carriers' velocities have a median component that way of 1.0 km/s, and their lifetimes a median of 2.0 ps. In the best, those are 5.9%, 1.6 km/s and 1.4 ps.", "By frequency, in steps of 50 cm⁻¹ from zero, the shares of the heat are 11, 24, 36, 16, 5 and 5%, with 2% above 300. By branch, counted from the lowest at each wavevector, the first 6 carry 2, 2, 2, 2, 2 and 2%, and the other 30 together 87%.", "These are the 8 modes with the largest shares of the heat on this mesh of 833 wavevectors, each with its number of equivalent wavevectors, its frequency, speed and lifetime, and their joint share: branch 3 at q = (0, 1/17, 0), ×2, 23 cm⁻¹, 3.2 km/s, 5.2 ps, 0.6%; branch 4 at q = (1/7, 0, −1/7), ×2, 25 cm⁻¹, 3.2 km/s, 3.8 ps, 0.5%; branch 11 at q = (0, 3/17, 3/7), ×4, 115 cm⁻¹, 3.3 km/s, 2.4 ps, 0.4%; branch 11 at q = (1/7, 3/17, 3/7), ×4, 116 cm⁻¹, 3.3 km/s, 2.5 ps, 0.4%; branch 4 at q = (1/7, 0, 1/7), ×2, 27 cm⁻¹, 2.4 km/s, 7.0 ps, 0.3%; branch 2 at q = (1/7, 0, −1/7), ×2, 15 cm⁻¹, 2.3 km/s, 5.0 ps, 0.3%; branch 2 at q = (0, 0, 1/7), ×2, 13 cm⁻¹, 2.0 km/s, 8.4 ps, 0.3%; branch 11 at q = (2/7, 2/17, −3/7), ×4, 100 cm⁻¹, 4.0 km/s, 1.5 ps, 0.3%. The modes nearest Γ also stand for the longer waves that the mesh misses, so their shares, and those of the lowest frequencies, depend on the mesh. The four-phonon rates are sampled at random, so the lifetime and share of a mode that is scattered mostly that way can be far off.", "It would be 60% higher without four-phonon scattering, 1% higher with one isotope of each element, and the same by relaxation times, which treat every collision as resisting the flow. Tunnelling between modes gives 19% of it, or 0.16 W/(m K), which is left out of the shares of the heat above. In grains of 100 nm, whose walls scatter every phonon, it is 0.83 W/(m K), or 98% as much. That includes 0.16 W/(m K) of tunnelling, which was calculated again with the walls' scattering added to the modes' widths. Of the heat in those grains, tunnelling aside, half is carried below 122 cm⁻¹ and nine tenths below 228, and the lowest three branches carry 7%. With tunnelling, the conductivity within such a grain is 0.19 W/(m K) along a, 1.73 along b and 0.63 along c. Tunnelling isn't calculated again for the mean values without four-phonon scattering and with one isotope of each element, but is held at 0.16 W/(m K).", "By the fitted force constants, the lowest optical mode at Γ is 23 cm⁻¹, moving the atoms mostly along b, with 100% of its kinetic energy on In; and the lowest mode of the waves that double the cell, at q = (1/2, 0, 0), is 17 cm⁻¹, moving the atoms mostly along b, with 80% of its kinetic energy on In. Under 40 cm⁻¹ the fit can be off by tens of cm⁻¹, and can hide a weak instability. A mode can be low because its atoms are heavy, so these shares needn't show which atom is held most loosely.", "At 300 K its phonons are strongly damped. Heat then also shifts their frequencies, which is left out, and can change the value by a third or more.", "A separate calculation of its harmonic spectrum, by frozen waves, found no imaginary mode at its own wavevectors."]}, "run_times": {"this_property": ["Drawing of randomly displaced supercells: 2 s on 4 vCPUs (Intel Xeon).", "r²SCAN single point, 62 runs (spin-polarised): from 2.4 min (72 atoms, 18 k-points) to 12 min (120 atoms, 14 k-points) on 16 vCPUs, summing to 6.4 h.", "phono3py and FourPhonon, phonon Boltzmann transport with three-phonon scattering and randomly sampled four-phonon processes, after a fit of force constants to given forces (12 atoms, 833 three-phonon q-points): 6.5 min on 16 vCPUs (Intel Xeon).", "Together these used 105 vCPU-hours."]}}